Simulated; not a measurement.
{"formula": "KNaP3", "space_group": "Fmmm", "property": "Bader charges", "method": {"name": "r²SCAN, with Bader's analysis of the density", "program": "our DFT code", "known_error": "In our tests on over 100 crystals, our DFT code's and VASP's mean charges of an element differed by 0.01 e in the median, and by about 0.3 e at most, in perchlorates, where our DFT code's match a calculation with all the electrons."}, "notes": ["Sites are numbered by element in the order of the structure's list, and are given only where an element's atoms differ by 0.05 e or more.", "A Bader charge is not an oxidation state: in a salt it's usually smaller, and in an alloy it also counts how the atoms share the space.", "Our own script averages the atoms' charges, and gives any maximum of the density on a bond between two like atoms of a non-metal or metalloid to those atoms."], "structure": {"cell": {"a": 8.962, "b": 8.939, "c": 12.286}, "sites": [["K", "8h", 0, 0.2153, 0], ["Na", "8f", 0.25, 0.25, 0.25], ["P", "8i", 0, 0, 0.321], ["P", "16n", 0.2063, 0, 0.4124]], "relaxed_in": "r²SCAN", "starting_structure": "a calculated one from the Open Quantum Materials Database"}, "values": {"mean_charges_e": {"K": 0.8, "Na": 0.85, "P": -0.55}, "charges_of_unlike_sites_e": {"P1": -0.5, "P2": -0.57}, "mean_basin_volumes_Å3": {"K": 21.3, "Na": 10.4, "P": 30.4}}, "ground_state": {"method": "r²SCAN", "program": "our DFT code", "energy_above_hull_meV_per_atom": 23, "magnetic_order": "none"}, "notes_on_the_results": {"notes": ["The remaining notes are on the crystal's structure and ground state.", "At its size, the gap in r²SCAN is typically 20 to 40% too narrow, by our tests, and can be under half the real one."]}, "run_times": {"this_property": ["Our DFT code, r²SCAN single point with Bader charges (10 atoms, 147 k-points): 14 s on 4 vCPUs (Intel Xeon)."]}}